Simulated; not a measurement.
{"formula": "AgIn2AsS2", "space_group": "I-4m2", "property": "point defect", "of": {"defect": "C on As's site"}, "method": {"name": "r²SCAN+rVV10 supercell at one k-point, searched from several starting structures in PBEsol, corrected for its size, and set against HSE06's band edges", "program": "VASP 6.6.1, with our DFT code for the band edges and the permittivity, and pydefect 0.10.1 for the correction", "known_error": "Twenty-four acceptors' levels were 0.26 eV from measured ones on average, and mostly too deep; formation energies were 0.5 eV off for Schottky and Frenkel pairs, nearly all in halides, and a like calculation of neutral oxygen vacancies was 0.8 eV off."}, "notes": ["Charges from +1 to −1 were calculated, in a supercell of 54 atoms whose images lie 12.5 Å apart. There, at one mean-value k-point, away from Γ, VASP relaxed nine defect structures with PBEsol, and then, with r²SCAN+rVV10, the best at each charge that the defect held. A relaxation stops, often at its first step in the second functional, once it is predicted to gain under 4 meV more in the first or 8 meV in the second, and that gain is counted. One that runs out of steps may have up to 50 meV left. The size correction (after Kumagai and Oba) uses a static permittivity of 9.9 to 12.2 by axis, from our DFT code's perturbation theory with r²SCAN. That functional gives this crystal a direct gap of only 0.28 eV, so the permittivity is a rough one, from a coarse k-mesh that avoids the points of high symmetry.", "Only the nearest neighbours are listed, so longer bonds may be left out.", "The remaining notes are on the crystal's structure and ground state.", "r²SCAN+rVV10 puts Cu's and Ag's filled d levels too high, so such a compound's gap is typically 0.6 to 1.1 eV too narrow, and can close."], "caution": "Some of these results are doubtful; see the notes after them.", "values": {"host_band_gap_eV": 0.8, "stable_charges": [0, -1], "transition_levels": [{"charges": "0/-1", "above_valence_band_eV": 0.06, "below_conduction_band_eV": 0.74, "kind": "shallow acceptor"}], "formation_energy_with_fermi_level_at_valence_band_top_eV": {"0": 3.28, "-1": 3.33}, "formation_energy_with_fermi_level_in_mid_gap_eV": 2.93, "growth_for_these_energies": {"favours_the_defect": "most", "chemical_potentials_from_elements_at_0_K_eV": {"C": 0.0, "As": 0.0}, "in_equilibrium_with": ["the phases into which the crystal would decompose, in its place", "elemental As", "elemental C"]}}, "structure": {"cell": {"a": 4.153, "c": 17.762}, "sites": [["Ag", "2a", 0, 0, 0], ["In", "4e", 0, 0, 0.3378], ["As", "2c", 0, 0.5, 0.25], ["S", "4f", 0, 0.5, 0.5826]], "relaxed_in": "r²SCAN+rVV10", "starting_structure": "a calculated one, made by putting other elements into a structure from the Materials Project or the Crystallography Open Database and relaxing it with the learned potential PET-OMat"}, "ground_state": {"method": "r²SCAN+rVV10", "program": "our DFT code", "energy_above_hull_meV_per_atom": 54, "magnetic_order": "none"}, "notes_on_the_results": {"notes": ["Aligned by the mean electrostatic potential, HSE06's valence-band top lies 0.35 eV below r²SCAN+rVV10's, and its conduction-band bottom 0.21 eV above r²SCAN+rVV10's, whose gap is 0.23 eV with the supercell's settings. Unless it is said below, a deep level stays put while those edges move, so its depth changes by that edge's shift.", "The level (0/−1) is shallow: no deeper state of its hole was found by a search that began in PBEsol, and a hydrogen-like model with a calculated band mass of 0.53 free-electron masses binds it by roughly 0.056 eV.", "At a charge of −1, it has 4 In at 2.21 Å, where As had 4 In at 2.60 Å.", "These energies put the crystal 54 meV per atom above its competing phases of other formulas, so it is taken as level with them, which narrows the chemical potentials' range or fixes them.", "With the Fermi level at the valence-band top, the formation energy is 4.71 eV at a charge of +1. By these runs that charge is never stable, and in a larger cell the defect may not keep it.", "No growth is in equilibrium with so unstable a crystal. Its own atoms' chemical potentials are on average 0.05 eV higher than those that are used, and one element's may be many times that, which would shift the formation energies, but not the levels."]}, "run_times": {"this_property": ["Our DFT code, r²SCAN single point, 2 runs (6 atoms): 6 s (64 k-points) and 10 s (243 k-points) on 4 vCPUs (Intel Xeon).", "Our DFT code, r²SCAN single point with band energies, 3 runs (6 atoms, 144 k-points): from 9 s (bands at 3 k-points) to 32 s (bands at 87 k-points) on 4 vCPUs, summing to 57 s.", "Our DFT code, HSE06 single point, 2 runs (6 atoms, 147 k-points): 35 to 60 s each on 16 vCPUs (AMD EPYC).", "Our DFT code, HSE06 single point with band energies (6 atoms, 147 k-points, bands at 3 k-points): 84 s on 16 vCPUs (AMD EPYC).", "Our DFT code, r²SCAN single point with band energies (6 atoms, 147 k-points, bands at 4 k-points): 7 s on 4 vCPUs (AMD EPYC).", "Our DFT code, r²SCAN DFPT permittivity and Born charges with their ground state (6 atoms, 64 k-points): 3.4 min on 4 vCPUs (AMD EPYC).", "Our DFT code, r²SCAN DFPT Γ-point phonons with their ground state (6 atoms, 64 k-points): 12 min on 4 vCPUs (AMD EPYC).", "pydefect, finite-size charge corrections, 8 runs: 2 s each on 4 vCPUs (AMD EPYC), summing to 16 s.", "Its runs, timed or not, include those on the perfect crystal, and any on an element, but not those behind its hull of competing phases."]}}